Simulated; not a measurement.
{"material": "amorphous Y₀.₇Pr₀.₃O₁.₅ on monolayer MoS₂", "family": "amorphous insulators on monolayer channels", "design": {"channel": "MoS2", "host": "Y", "guest": "Pr", "share": 0.3, "nitrogen": 0}, "what": "one periodic stack of amorphous Y₀.₇Pr₀.₃O₁.₅ and monolayer MoS₂, with two interfaces", "formula": "Mo12Pr12Y28H8O64S24", "method": "A stack is periodic, with one perfect trigonal prismatic sheet of 12 formula units between the two faces of a film of the insulator. The film was melted and quenched alone by the learned potential PET-MAD, with every mass set to 25 u, and four hydrogens on each face, which extra anions balance (two H₂O in an oxide). Restraints kept it within 21 Å, the anions apart, and each hydrogen on an anion near its face. That potential, with D3's dispersion, laid the sheet on the film and set the stack's height. Then r²SCAN+rVV10 relaxed its atoms for up to about eight steps at Γ, and r²SCAN at one other k-point lined up the sheet and the film's middle by the potentials at their atoms. The insulator's edges are medians over 6 cells of the glass alone, which PET-MAD quenched and r²SCAN relaxed. They are from PBE0 with 1/ε∞ of exact exchange, in one snapshot of PET-MAD's zero-point and 300 K vibrations. The sheet is cut from the 2H crystal, as r²SCAN+rVV10 relaxes that. Its edges are the free sheet's in HSE06, each moved as spin–orbit coupling moves r²SCAN's. The code is our DFT code, but for the crystal, the spin–orbit shifts and the glass's ε∞, which are VASP's.", "check_against_measurements": {"summary": "This method failed its check, against 20 barriers for holes by photoemission on MoS₂ and WS₂ of one or more layers. A change of insulator was 1.31 eV off (root mean square), where 0.5 was allowed and predicting no change gives 1.28. The values were 1.0 eV off, and the worst, one each of TiO₂ and ZnO, 2.5 eV. Three changes of channel on silica were 0.95 eV off, against 0.57. Six conduction edges by internal photoemission were from 0.4 eV too low to 1.4 eV too high. These figures are from before hydrogen was tethered to the anions in the melt. The channel's gap, which the barrier for electrons subtracts, is unchecked, as are the density, the permittivity and the bonds.", "properties": {}}, "known_limit": "Where our DFT code holds a lanthanide's 4f shell in the core, it uses pslibrary's PAW files with an added f projector. That projector was set by agreement with VASP, so a repeat in VASP isn't wholly independent.", "caveats": ["The barriers rest on the dipoles of the film's faces, which the potential and the assumed amount of hydrogen set, and the standard errors leave that out. The potential feels no long-range field, and nothing keeps a film unpolarised. So a stack's barriers are for the film's middle, between faces whose own can differ by 2 eV. An insulator that is grown on a sheet may meet it quite differently, and its screening of the sheet's gap isn't included.", "A stack has a gap if r²SCAN gives it over 0.3 eV at its one k-point. The others are averaged in, and the mean is unsound if they are the majority.", "The learned potential treated Pr as La. DFT has Pr with its 4f shell in the core, so the edges leave out any 4f levels.", "By our own rule, a cell is partly crystallised if its cations' strongest Bragg peak is over half a perfect crystal's. Glassy ones have 0.15 to 0.4 of it, and some lie between.", "The hybrid's gaps of these glasses can miss those of real films by about 2 eV either way. Silica's is 9.9 eV against a measured 8.9 (Afanas'ev and Stesmans, 2000).", "The quick quench leaves defects in some films, such as molecules of water, or silicon with under four anions."], "caution": "Some of these results are doubtful; see the notes after them.", "this_stack": {"electron_barrier_ev": 3.395, "hole_barrier_ev": -0.038, "r2scan_gap_at_one_k_point_ev": 0.929}, "mean_of_all_stacks": {"electron_barrier_ev": 3.419, "hole_barrier_ev": -0.062, "percent_with_a_gap": 100.0}, "partly_crystallised": false, "strongest_bragg_peak_of_the_cations": 0.377, "closest_pair_across_without_hydrogen": {"atoms": "S–O", "angstrom": 2.73}, "hydrogens_on_no_anion": 0, "oxygens_with_two_or_more_hydrogens": 0, "quench_ps": 14.7, "structure_from_learned_potential": {"lattice_angstrom": [[11.0, 0.0, 0.0], [-5.5, 9.526, 0.0], [0.0, 0.0, 24.094]], "sites_fractional": [["Mo", 0.1625, 0.6548, 0.0434], ["S", 0.8309, 0.3258, 0.9809], ["S", 0.8308, 0.3233, 0.1084], ["Mo", 0.3309, 0.9893, 0.0423], ["S", 0.9959, 0.6549, 0.9788], ["S", 0.9971, 0.6569, 0.1081], ["Mo", 0.1639, 0.1549, 0.0423], ["S", 0.8291, 0.8235, 0.9792], ["S", 0.8306, 0.8223, 0.1079], ["Mo", 0.3289, 0.4869, 0.042], ["S", 0.9956, 0.1556, 0.979], ["S", 0.9985, 0.1562, 0.1079], ["Mo", 0.4976, 0.8237, 0.0441], ["S", 0.1626, 0.4887, 0.9782], ["S", 0.1641, 0.4884, 0.1072], ["Mo", 0.498, 0.3221, 0.0416], ["S", 0.1639, 0.9885, 0.9775], ["S", 0.1649, 0.9897, 0.1071], ["Mo", 0.6646, 0.6555, 0.0433], ["S", 0.3294, 0.3206, 0.9775], ["S", 0.3325, 0.3214, 0.1054], ["Mo", 0.8297, 0.9891, 0.0439], ["S", 0.4979, 0.658, 0.9796], ["S", 0.4949, 0.6529, 0.1064], ["Mo", 0.6637, 0.1557, 0.0436], ["S", 0.3307, 0.8206, 0.9789], ["S", 0.3296, 0.8235, 0.1075], ["Mo", 0.8298, 0.4907, 0.0441], ["S", 0.4987, 0.155, 0.9776], ["S", 0.4959, 0.1564, 0.1073], ["Mo", 0.9967, 0.8223, 0.0429], ["S", 0.6647, 0.4904, 0.9783], ["S", 0.6616, 0.4879, 0.1076], ["Mo", 0.9972, 0.3227, 0.0435], ["S", 0.6635, 0.9886, 0.9793], ["S", 0.6641, 0.9903, 0.1083], ["O", 0.17, 0.3676, 0.3325], ["O", 0.1515, 0.9052, 0.5319], ["O", 0.3143, 0.5135, 0.6281], ["Y", 0.6261, 0.5843, 0.3386], ["Y", 0.279, 0.8452, 0.7101], ["O", 0.3372, 0.8989, 0.8426], ["Y", 0.9037, 0.7136, 0.7729], ["Y", 0.5704, 0.2927, 0.4232], ["O", 0.2358, 0.7274, 0.4116], ["Y", 0.8063, 0.7523, 0.6426], ["Y", 0.9382, 0.085, 0.7122], ["Y", 0.921, 0.3568, 0.7909], ["Pr", 0.3291, 0.6779, 0.8437], ["O", 0.7131, 0.6087, 0.7182], ["Y", 0.2335, 0.4862, 0.7113], ["O", 0.8476, 0.1739, 0.6541], ["Y", 0.4825, 0.6979, 0.5881], ["O", 0.9354, 0.5755, 0.4943], ["O", 0.7509, 0.4889, 0.3691], ["O", 0.2787, 0.6276, 0.2213], ["O", 0.0977, 0.8248, 0.3489], ["Pr", 0.6777, 0.0113, 0.4633], ["O", 0.3737, 0.1824, 0.3639], ["O", 0.9463, 0.8204, 0.8563], ["O", 0.6332, 0.8118, 0.6599], ["O", 0.9984, 0.4743, 0.3652], ["Y", 0.9831, 0.643, 0.4087], ["O", 0.2746, 0.3392, 0.2221], ["O", 0.4068, 0.88, 0.3129], ["Pr", 0.1697, 0.4092, 0.5455], ["Pr", 0.2208, 0.6111, 0.3185], ["O", 0.2539, 0.6616, 0.5392], ["O", 0.9253, 0.2361, 0.5012], ["O", 0.8537, 0.1535, 0.3293], ["O", 0.1221, 0.8701, 0.7563], ["O", 0.1321, 0.2655, 0.735], ["Pr", 0.5193, 0.3525, 0.7346], ["Y", 0.8026, 0.3507, 0.5254], ["O", 0.5896, 0.8483, 0.8251], ["O", 0.4707, 0.0467, 0.4457], ["Y", 0.1983, 0.9943, 0.8321], ["O", 0.4519, 0.6311, 0.3114], ["O", 0.8012, 0.1856, 0.8686], ["O", 0.0742, 0.1071, 0.8424], ["O", 0.505, 0.8474, 0.5186], ["O", 0.1462, 0.4585, 0.8201], ["O", 0.438, 0.548, 0.5186], ["O", 0.9661, 0.6825, 0.6414], ["Pr", 0.6223, 0.8887, 0.3137], ["Y", 0.3182, 0.9436, 0.376], ["Pr", 0.6818, 0.6508, 0.4807], ["O", 0.3864, 0.5037, 0.8748], ["O", 0.9687, 0.9798, 0.6382], ["Y", 0.8456, 0.9896, 0.8407], ["O", 0.7769, 0.8046, 0.3183], ["O", 0.0435, 0.5072, 0.7227], ["O", 0.4002, 0.2565, 0.654], ["O", 0.0678, 0.1176, 0.4142], ["Y", 0.5861, 0.7295, 0.7446], ["O", 0.834, 0.873, 0.7625], ["Y", 0.8799, 0.0913, 0.5766], ["Y", 0.3925, 0.9759, 0.5314], ["O", 0.4742, 0.0281, 0.7303], ["Y", 0.5196, 0.383, 0.5765], ["O", 0.6389, 0.4099, 0.4989], ["Y", 0.3707, 0.6677, 0.4586], ["Y", 0.0265, 0.9831, 0.4878], ["O", 0.1261, 0.0894, 0.2845], ["Y", 0.4425, 0.5585, 0.2267], ["Y", 0.9815, 0.289, 0.4087], ["O", 0.6025, 0.7961, 0.2214], ["Pr", 0.6142, 0.129, 0.6521], ["O", 0.7532, 0.2566, 0.4243], ["Y", 0.077, 0.683, 0.5612], ["O", 0.1991, 0.4302, 0.4468], ["O", 0.3674, 0.2047, 0.8077], ["O", 0.8158, 0.1171, 0.7756], ["O", 0.6631, 0.1102, 0.555], ["Y", 0.2179, 0.0779, 0.6086], ["Pr", 0.7916, 0.3376, 0.3133], ["O", 0.5666, 0.1572, 0.2777], ["O", 0.3853, 0.1703, 0.545], ["Pr", 0.0547, 0.2372, 0.2566], ["O", 0.4226, 0.4972, 0.7568], ["Y", 0.9856, 0.9366, 0.3483], ["Y", 0.2405, 0.3173, 0.8193], ["O", 0.9915, 0.4332, 0.2512], ["O", 0.7276, 0.3188, 0.7305], ["O", 0.3597, 0.7129, 0.7429], ["O", 0.501, 0.4636, 0.4106], ["O", 0.5863, 0.7945, 0.4148], ["O", 0.5452, 0.4462, 0.2672], ["O", 0.813, 0.9162, 0.5181], ["Y", 0.8832, 0.4589, 0.6621], ["Pr", 0.5694, 0.0532, 0.815], ["O", 0.9064, 0.7987, 0.432], ["Y", 0.2781, 0.3146, 0.3934], ["O", 0.6899, 0.354, 0.6093], ["O", 0.9864, 0.4487, 0.5858], ["O", 0.108, 0.1617, 0.5554], ["O", 0.3263, 0.9324, 0.6251], ["O", 0.8691, 0.5228, 0.825], ["Pr", 0.3701, 0.2118, 0.262], ["O", 0.6607, 0.6305, 0.5793], ["H", 0.6781, 0.84, 0.1953], ["H", 0.5078, 0.0557, 0.2847], ["H", 0.3273, 0.7244, 0.2098], ["H", 0.0146, 0.4828, 0.2165], ["H", 0.8046, 0.2161, 0.9063], ["H", 0.4747, 0.517, 0.8876], ["H", 0.9317, 0.7696, 0.8904], ["H", 0.8647, 0.5299, 0.8646]]}, "structure_after_r2scan": {"lattice_angstrom": [[11.0, 0.0, 0.0], [-5.5, 9.526, 0.0], [0.0, 0.0, 24.094]], "sites_fractional": [["Mo", 0.1175, 0.6647, 0.0447], ["S", 0.7838, 0.3336, 0.9819], ["S", 0.7848, 0.3329, 0.1099], ["Mo", 0.284, 0.9984, 0.0441], ["S", 0.9511, 0.6642, 0.9794], ["S", 0.9514, 0.667, 0.1094], ["Mo", 0.1175, 0.1646, 0.0428], ["S", 0.7859, 0.8345, 0.9777], ["S", 0.7844, 0.8316, 0.1072], ["Mo", 0.2832, 0.4972, 0.042], ["S", 0.9499, 0.1658, 0.9786], ["S", 0.9518, 0.1653, 0.109], ["Mo", 0.4512, 0.8331, 0.0448], ["S", 0.1159, 0.4987, 0.9784], ["S", 0.1193, 0.4977, 0.1087], ["Mo", 0.4493, 0.3319, 0.0424], ["S", 0.1191, 0.9981, 0.9781], ["S", 0.1171, 0.9989, 0.1085], ["Mo", 0.6176, 0.666, 0.0422], ["S", 0.2819, 0.3295, 0.977], ["S", 0.2832, 0.3314, 0.1062], ["Mo", 0.7834, 0.9991, 0.0438], ["S", 0.45, 0.6682, 0.9784], ["S", 0.4505, 0.6626, 0.1072], ["Mo", 0.6169, 0.165, 0.045], ["S", 0.2835, 0.8309, 0.9799], ["S", 0.2839, 0.8322, 0.1095], ["Mo", 0.784, 0.5002, 0.0451], ["S", 0.4511, 0.1641, 0.9788], ["S", 0.4493, 0.1668, 0.1091], ["Mo", 0.9518, 0.8324, 0.0431], ["S", 0.6187, 0.4986, 0.9785], ["S", 0.6143, 0.4995, 0.1083], ["Mo", 0.9514, 0.3325, 0.0443], ["S", 0.6165, 0.9995, 0.9792], ["S", 0.618, 0.9988, 0.1098], ["O", 0.1883, 0.3664, 0.3335], ["O", 0.1486, 0.9005, 0.5374], ["O", 0.3186, 0.5338, 0.6287], ["Y", 0.6451, 0.59, 0.34], ["Y", 0.3031, 0.832, 0.706], ["O", 0.3704, 0.8957, 0.8492], ["Y", 0.9391, 0.6972, 0.7598], ["Y", 0.5833, 0.2861, 0.4212], ["O", 0.2555, 0.7269, 0.4069], ["Y", 0.8216, 0.7516, 0.6439], ["Y", 0.9421, 0.0814, 0.7123], ["Y", 0.9432, 0.3542, 0.7948], ["Pr", 0.359, 0.6731, 0.8434], ["O", 0.7221, 0.5949, 0.7192], ["Y", 0.2471, 0.4832, 0.7132], ["O", 0.8519, 0.1761, 0.6573], ["Y", 0.5073, 0.6986, 0.5881], ["O", 0.9229, 0.5833, 0.4971], ["O", 0.767, 0.4904, 0.371], ["O", 0.2916, 0.6329, 0.2196], ["O", 0.1098, 0.8231, 0.3506], ["Pr", 0.69, 0.0123, 0.466], ["O", 0.3897, 0.1858, 0.3638], ["O", 0.9759, 0.8036, 0.8487], ["O", 0.6482, 0.801, 0.6622], ["O", 0.0143, 0.4739, 0.3681], ["Y", 0.0002, 0.6448, 0.41], ["O", 0.2923, 0.342, 0.2194], ["O", 0.4163, 0.88, 0.3065], ["Pr", 0.1854, 0.4172, 0.5438], ["Pr", 0.233, 0.6082, 0.3191], ["O", 0.2477, 0.6735, 0.5278], ["O", 0.9425, 0.2397, 0.4997], ["O", 0.8673, 0.1517, 0.3265], ["O", 0.1576, 0.8674, 0.7524], ["O", 0.1327, 0.2624, 0.7374], ["Pr", 0.5391, 0.3429, 0.7358], ["Y", 0.8119, 0.3466, 0.5251], ["O", 0.6206, 0.8273, 0.8258], ["O", 0.4778, 0.0406, 0.4451], ["Y", 0.2305, 0.9857, 0.8283], ["O", 0.4635, 0.6303, 0.3131], ["O", 0.7713, 0.2388, 0.8619], ["O", 0.1004, 0.092, 0.8461], ["O", 0.5141, 0.8395, 0.5201], ["O", 0.1647, 0.4524, 0.8246], ["O", 0.4436, 0.5411, 0.5218], ["O", 0.9745, 0.6721, 0.6516], ["Pr", 0.6348, 0.8909, 0.3145], ["Y", 0.3332, 0.941, 0.3727], ["Pr", 0.7086, 0.6356, 0.4825], ["O", 0.4093, 0.4921, 0.8782], ["O", 0.9807, 0.982, 0.6381], ["Y", 0.8742, 0.9472, 0.8363], ["O", 0.793, 0.8063, 0.3152], ["O", 0.0595, 0.5127, 0.726], ["O", 0.4206, 0.2454, 0.6546], ["O", 0.0833, 0.12, 0.4143], ["Y", 0.6025, 0.7085, 0.7449], ["O", 0.8641, 0.8618, 0.7545], ["Y", 0.8952, 0.1006, 0.5782], ["Y", 0.3823, 0.9474, 0.5284], ["O", 0.4905, 0.0164, 0.7287], ["Y", 0.5272, 0.3735, 0.5762], ["O", 0.641, 0.393, 0.4988], ["Y", 0.3902, 0.6695, 0.4566], ["Y", 0.0344, 0.9857, 0.4887], ["O", 0.1419, 0.0848, 0.2846], ["Y", 0.456, 0.5614, 0.2292], ["Y", 0.9985, 0.2867, 0.4086], ["O", 0.6246, 0.7958, 0.2179], ["Pr", 0.6046, 0.1261, 0.6453], ["O", 0.7648, 0.2501, 0.421], ["Y", 0.0733, 0.676, 0.5641], ["O", 0.2163, 0.4344, 0.4459], ["O", 0.386, 0.2003, 0.8065], ["O", 0.8468, 0.1061, 0.7897], ["O", 0.6882, 0.1114, 0.5553], ["Y", 0.2269, 0.0727, 0.6088], ["Pr", 0.8102, 0.3383, 0.3148], ["O", 0.5834, 0.1646, 0.2758], ["O", 0.4003, 0.1543, 0.5488], ["Pr", 0.0699, 0.2361, 0.2593], ["O", 0.4301, 0.4815, 0.7576], ["Y", 0.9994, 0.9365, 0.3487], ["Y", 0.2555, 0.3066, 0.8192], ["O", 0.0084, 0.4305, 0.2519], ["O", 0.7389, 0.3063, 0.7306], ["O", 0.3826, 0.7048, 0.7471], ["O", 0.5212, 0.4731, 0.4132], ["O", 0.598, 0.8108, 0.4092], ["O", 0.5602, 0.4521, 0.2691], ["O", 0.8264, 0.922, 0.5206], ["Y", 0.894, 0.4344, 0.6636], ["Pr", 0.6019, 0.0399, 0.81], ["O", 0.9192, 0.8018, 0.4318], ["Y", 0.2975, 0.3203, 0.3963], ["O", 0.7055, 0.3554, 0.6077], ["O", 0.9978, 0.4463, 0.5836], ["O", 0.1294, 0.173, 0.557], ["O", 0.3498, 0.9248, 0.6228], ["O", 0.9023, 0.5307, 0.823], ["Pr", 0.3881, 0.2166, 0.266], ["O", 0.6771, 0.625, 0.5797], ["H", 0.7196, 0.8136, 0.2154], ["H", 0.5264, 0.0622, 0.2801], ["H", 0.3425, 0.7344, 0.2159], ["H", 0.0479, 0.4897, 0.2197], ["H", 0.7737, 0.2759, 0.8982], ["H", 0.5039, 0.5103, 0.8825], ["H", 0.9581, 0.7267, 0.873], ["H", 0.8265, 0.4867, 0.8492]]}, "definitions": "The barrier for holes is the channel's valence edge less the insulator's, and that for electrons is the insulator's conduction edge less the channel's. By our own rule, the glass's valence edge passes over one filled level for every 20 anions, which in oxides usually puts it 0.2 to 0.7 eV under the highest, and with nitrogen can put it further. Its conduction edge passes over up to as many empty levels that are spread over fewer than ten atoms.", "notes_on_the_results": {"caveats": ["Half or more of this design's stacks partly crystallised, so its mean barriers aren't those of a wholly amorphous insulator."]}, "run_times": ["r²SCAN and HSE06 on the channel in our DFT code, 2 runs (3 to 12 atoms): 8 to 30 s each on 16 vCPUs (AMD EPYC, Intel Xeon).", "melt, quench and vibrations of the glass with PET-MAD, 6 runs (100 atoms): 1,886 to 2,289 s each on 4 vCPUs (AMD EPYC).", "r²SCAN relaxation of the glass in our DFT code, 6 runs (100 atoms): 121 to 597 s each on 16 vCPUs (AMD EPYC, Intel Xeon).", "levels of the glass in our DFT code, once with HSE06 and twice with dielectric-dependent PBE0, 6 runs (100 atoms): 239 to 420 s each on 16 vCPUs (AMD EPYC, Intel Xeon).", "melt and quench of the film with PET-MAD, 16 runs (112 atoms): 1,310 to 2,266 s each on 4 vCPUs (AMD EPYC).", "relaxation of the sheet on the film with PET-MAD and D3, 16 runs (148 atoms): 244 to 1,147 s each on 4 vCPUs (AMD EPYC, Intel Xeon).", "r²SCAN+rVV10 relaxation of the stack in our DFT code, 16 runs (148 atoms): 97 to 391 s each on 16 vCPUs (AMD EPYC, Intel Xeon)."]}